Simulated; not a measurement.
{"formula": "NdRhO3", "space_group": "Pnma", "property": "orbital make-up of the electronic states", "method": {"name": "r²SCAN, with Löwdin's projections of the states", "program": "our DFT code", "known_error": "In our tests on 61 crystals, our DFT code and VASP agreed within 0.05 eV on a centre and 1 point on a share nine times in ten, but another choice of orbitals often changes a share by 10 to 60% of itself, and typically moves a centre by 0.1 eV, or by 0.3 for an early metal's d and 0.7 for a metal's p."}, "notes": ["Our DFT code projects the states on free atoms' orbitals, made orthogonal by Löwdin's method, and our own script averages over energy, so counts and shares are approximate.", "A shell's centre is the mean energy of the middle 80% of its filled states, over all its element's atoms, and its marks are the means around their 10% and 90% points. Its count includes its share of the bonds, so a formally empty shell has one too.", "What a shell has below the lowest energy that is counted, as in the 2s bands of N, O and F, is left out, so its count can be short.", "Energies are from the valence-band top, and states are counted down to −12 eV. A shell may have gaps between its marks, so its centre is a mean and needn't be a level. Weight in a distant band can pull a mark far out, and the centre too.", "The shares of the highest filled and the lowest empty state are means over any states that are degenerate with them. Those within 0.3 eV can differ, since a flatter band nearby can outweigh that state.", "The rest of the states lies in shells that aren't named, such as most elements' outer s, or in no orbital, as between the atoms. Most metals' empty p shells aren't projected on, so their neighbours' counts and shares take in part of that weight.", "The d shell of Nd is wide enough to take in part of the neighbours' states, so its weight in the filled states can be too high.", "The remaining notes are on the crystal's structure and ground state.", "Nd is calculated as trivalent, with its 4f electrons held in the core, so their moment and levels are left out. Its PAW file is pslibrary's, regenerated with an added f projector that was set by agreement with VASP."], "caution": "The crystal's structure or ground state is in some doubt; see the notes after the results.", "structure": {"cell": {"a": 5.825, "b": 7.792, "c": 5.367}, "sites": [["Nd", "4c", 0.0759, 0.25, 0.4755], ["Rh", "4a", 0, 0, 0], ["O", "4c", 0.4667, 0.25, 0.6086], ["O", "8d", 0.1965, 0.5525, 0.6859]], "relaxed_in": "r²SCAN", "starting_structure": "a measured one from the Crystallography Open Database"}, "values": {"filled_shells": {"Nd 5d": {"electrons_per_atom": 1.2, "centre_eV": -4.43, "lower_mark_eV": -6.2, "upper_mark_eV": -1.7}, "Rh 4d": {"electrons_per_atom": 7.3, "centre_eV": -2.76, "lower_mark_eV": -6.2, "upper_mark_eV": -0.5}, "O 2p": {"electrons_per_atom": 4.9, "centre_eV": -4.03, "lower_mark_eV": -6.2, "upper_mark_eV": -1.4}}, "shares_within_0.3_eV_of_the_valence_band_top_percent": {"Rh 4d": 62, "O 2p": 33, "Nd 5d": 3, "the rest": 2}, "shares_within_0.3_eV_of_the_conduction_band_bottom_percent": {"Rh 4d": 65, "O 2p": 23, "Nd 5d": 2, "the rest": 9}, "shares_of_the_highest_filled_state_percent": {"Rh 4d": 62, "O 2p": 34, "Nd 5d": 1, "the rest": 3}, "shares_of_the_lowest_empty_state_percent": {"Rh 4d": 68, "O 2p": 22, "Nd 5d": 4, "the rest": 7}}, "ground_state": {"method": "r²SCAN", "program": "our DFT code", "energy_above_hull_meV_per_atom": 0, "magnetic_order_without_4f_moments": "none"}, "notes_on_the_results": {"notes": ["The remaining notes are on the crystal's structure and ground state.", "In our tests on compounds of Rh, Ir, Pd, Pt or Au with oxygen or a halogen, so narrow a gap in r²SCAN was typically 45 to 65% narrower than HSE06's, which may itself be too wide."]}, "run_times": {"this_property": ["Our DFT code, r²SCAN single point with density of states (20 atoms, 120 k-points, 770-point k-mesh for the density of states): 34 s on 16 vCPUs (AMD EPYC)."]}}